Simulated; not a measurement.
{"material": "amorphous Al₀.₇Ti₀.₃O₁.₄₁N₀.₁₆ on GaN", "family": "amorphous insulators on GaN and silicon carbide", "design": {"channel": "GaN", "host": "Al", "guest": "Ti", "share": 0.3, "nitrogen": 0.1}, "what": "one cell of amorphous Al₀.₇Ti₀.₃O₁.₄₁N₀.₁₆", "formula": "Al33Ti14N7O67", "method": "Quenched from the melt with the learned potential PET-MAD, which also gave the vibrations, and relaxed with its cell in r²SCAN (our DFT code). The gap with vibrations is from one snapshot, so its difference from the gap at rest is noisy. A gap is at Γ. It passes over one filled level for every 20 anions, and up to as many empty ones that are spread over fewer than ten atoms. The optical permittivity is from r²SCAN in VASP.", "check_against_measurements": {"summary": "Barriers for holes were compared with 18 photoemission values from three groups, mostly of simple oxides on GaN. A change of insulator within one group's values was 0.63 eV off, against 1.03 eV for predicting no change, but among the metal oxides alone it was hardly better than predicting no change. Barriers for electrons failed the same check (1.6 eV off, no better than no change), and oxynitrides, the interface's own dipole and the other properties are unchecked.", "properties": {"barrier for holes": {"bar": "missed, with an error in a change of 0.63 eV, where 0.5 was allowed and predicting no change gives 1.03", "least_change_taken_as_resolved": "0.65 eV"}}, "failed": {"barrier for electrons": "an error in a change of 1.63 eV, against a bar of 0.50 and 1.60 for predicting no change"}}, "known_limit": "Against 12 measured cases on GaN and SiC, ten of this method's conduction edges were within about 0.8 eV, as often high as low. MgO's was about 3 eV too low, and that of an oxide of Al and Ti 1.5 eV too high. So a change in the barrier for electrons between insulators was no better than predicting none.", "caveats": ["By our own rule, a cell is partly crystallised if its cations' strongest Bragg peak is over half a perfect crystal's. Glassy ones have 0.15 to 0.4 of it, and some lie between.", "The hybrid's gaps of these glasses can miss those of real films by about 2 eV either way. Silica's is 9.9 eV against a measured 8.9 (Afanas'ev and Stesmans, 2000), and MgO's barriers on GaN are 2.3 eV for holes and 0.1 for electrons, against a measured 1.2 and 2.8 (Supardan and colleagues, 2019)."], "quench_ps": 14.1, "partly_crystallised": false, "density_g_cm3": 2.954, "optical_permittivity_zz": 3.338, "gap_ev": {"r2scan": 3.256, "hse06": 4.452, "dielectric_dependent_pbe0": 5.716, "dielectric_dependent_pbe0_with_vibrations": 5.511}, "cations": {"Al": {"anions_around": 4.273, "median_bond_angstrom": 1.794}, "Ti": {"anions_around": 5.071, "median_bond_angstrom": 1.92}}, "largest_force_left_ev_angstrom": 0.036, "structure_from_learned_potential": {"lattice_angstrom": [[11.507, 0.0, 0.0], [0.0, 11.507, 0.0], [0.0, 0.0, 11.507]], "sites_fractional": [["O", 0.3581, 0.048, 0.9584], ["Al", 0.5946, 0.0543, 0.7455], ["O", 0.1299, 0.1963, 0.2967], ["O", 0.86, 0.3216, 0.6637], ["Al", 0.4063, 0.6334, 0.3618], ["O", 0.9401, 0.4314, 0.2429], ["Al", 0.5624, 0.3712, 0.1856], ["O", 0.5824, 0.9388, 0.8576], ["O", 0.4889, 0.6931, 0.2465], ["Al", 0.2657, 0.5274, 0.1519], ["O", 0.2692, 0.982, 0.5343], ["O", 0.9812, 0.4041, 0.8319], ["N", 0.0946, 0.1491, 0.5567], ["Ti", 0.4706, 0.329, 0.4316], ["O", 0.3001, 0.3389, 0.4024], ["O", 0.4983, 0.9939, 0.6298], ["O", 0.4751, 0.6113, 0.8799], ["O", 0.4484, 0.1758, 0.5055], ["Al", 0.9558, 0.5458, 0.7922], ["Al", 0.86, 0.7226, 0.3947], ["O", 0.9009, 0.205, 0.3517], ["O", 0.4916, 0.8139, 0.0318], ["N", 0.8108, 0.4462, 0.4374], ["O", 0.2001, 0.3943, 0.1948], ["O", 0.6307, 0.1607, 0.6347], ["Al", 0.0364, 0.218, 0.4222], ["Ti", 0.4623, 0.4713, 0.9943], ["O", 0.7136, 0.9726, 0.5022], ["Al", 0.5835, 0.0714, 0.5096], ["Al", 0.2588, 0.2725, 0.2654], ["O", 0.2226, 0.7926, 0.6755], ["Al", 0.574, 0.2997, 0.6615], ["O", 0.1683, 0.706, 0.8993], ["Al", 0.1991, 0.4044, 0.4952], ["Al", 0.8356, 0.0844, 0.8621], ["O", 0.8497, 0.9525, 0.9361], ["O", 0.8398, 0.7541, 0.5435], ["Al", 0.4462, 0.9201, 0.9273], ["O", 0.6162, 0.3619, 0.5221], ["Ti", 0.0894, 0.9922, 0.5124], ["O", 0.0306, 0.3089, 0.0475], ["O", 0.7068, 0.7371, 0.9296], ["O", 0.6472, 0.8347, 0.2172], ["Ti", 0.7846, 0.5962, 0.9905], ["O", 0.3421, 0.1667, 0.1932], ["Ti", 0.313, 0.3972, 0.7574], ["O", 0.0595, 0.3741, 0.4431], ["Al", 0.322, 0.6557, 0.8871], ["O", 0.6729, 0.3722, 0.7511], ["Al", 0.2825, 0.8318, 0.5333], ["Al", 0.0602, 0.6738, 0.0057], ["O", 0.8488, 0.8609, 0.337], ["O", 0.4348, 0.3607, 0.6708], ["O", 0.2672, 0.6157, 0.2823], ["N", 0.6506, 0.4819, 0.2632], ["Al", 0.7339, 0.8756, 0.859], ["Al", 0.7897, 0.4016, 0.2777], ["O", 0.8069, 0.627, 0.1396], ["O", 0.5644, 0.0354, 0.3589], ["O", 0.9602, 0.0789, 0.1324], ["O", 0.7548, 0.0112, 0.7468], ["O", 0.181, 0.2508, 0.836], ["O", 0.718, 0.6616, 0.3674], ["Al", 0.5978, 0.2049, 0.9759], ["Ti", 0.1452, 0.6697, 0.3885], ["O", 0.0505, 0.611, 0.6959], ["N", 0.9937, 0.6331, 0.3767], ["O", 0.1042, 0.9442, 0.8772], ["Ti", 0.0323, 0.9491, 0.0226], ["Ti", 0.7146, 0.9364, 0.3208], ["O", 0.4181, 0.9623, 0.1929], ["Al", 0.7583, 0.6694, 0.6422], ["Al", 0.4986, 0.8353, 0.1851], ["Al", 0.1972, 0.8399, 0.8264], ["N", 0.1637, 0.991, 0.1171], ["O", 0.8312, 0.5512, 0.7052], ["O", 0.9427, 0.1873, 0.8442], ["O", 0.2035, 0.3531, 0.638], ["O", 0.3718, 0.7349, 0.4686], ["O", 0.7867, 0.4494, 0.9381], ["O", 0.5173, 0.1652, 0.8401], ["Al", 0.0456, 0.2847, 0.9028], ["Al", 0.373, 0.0759, 0.5937], ["O", 0.6608, 0.5771, 0.5754], ["Al", 0.5643, 0.6986, 0.9635], ["Ti", 0.6602, 0.6377, 0.2167], ["O", 0.5585, 0.1212, 0.092], ["O", 0.1464, 0.8097, 0.4586], ["O", 0.4806, 0.5103, 0.416], ["Ti", 0.8139, 0.9082, 0.6086], ["O", 0.0458, 0.0084, 0.3679], ["N", 0.2882, 0.5548, 0.7608], ["O", 0.1065, 0.5616, 0.0992], ["O", 0.7367, 0.1963, 0.9072], ["O", 0.4235, 0.4524, 0.15], ["O", 0.7475, 0.0528, 0.2265], ["O", 0.7514, 0.2908, 0.1802], ["O", 0.3198, 0.5685, 0.0148], ["Al", 0.0828, 0.064, 0.2293], ["Al", 0.3102, 0.0388, 0.1116], ["Al", 0.3595, 0.1781, 0.8635], ["Al", 0.1671, 0.2078, 0.684], ["O", 0.376, 0.3418, 0.9017], ["O", 0.9624, 0.9477, 0.6043], ["O", 0.57, 0.3494, 0.0284], ["O", 0.3082, 0.1382, 0.7166], ["N", 0.5164, 0.2692, 0.2981], ["O", 0.9365, 0.6277, 0.9221], ["O", 0.1989, 0.5595, 0.5057], ["Al", 0.6434, 0.5251, 0.4297], ["Al", 0.4988, 0.1134, 0.2339], ["O", 0.7475, 0.799, 0.7236], ["O", 0.3468, 0.8212, 0.863], ["Al", 0.0548, 0.4199, 0.1407], ["Ti", 0.8137, 0.3304, 0.8244], ["Al", 0.9595, 0.479, 0.3907], ["Ti", 0.7661, 0.4253, 0.5976], ["Ti", 0.1938, 0.6289, 0.6587], ["Ti", 0.8469, 0.1664, 0.2103], ["O", 0.6051, 0.5824, 0.0529], ["O", 0.0172, 0.8035, 0.068]]}, "structure_after_r2scan": {"lattice_angstrom": [[11.76, 0.253, 0.031], [0.253, 11.421, -0.272], [0.031, -0.272, 11.439]], "sites_fractional": [["O", 0.3544, 0.051, 0.9576], ["Al", 0.5873, 0.0554, 0.7412], ["O", 0.1358, 0.1969, 0.3072], ["O", 0.8539, 0.3104, 0.6571], ["Al", 0.4045, 0.636, 0.362], ["O", 0.9433, 0.4336, 0.2399], ["Al", 0.5479, 0.38, 0.1927], ["O", 0.5751, 0.9348, 0.8489], ["O", 0.4875, 0.7014, 0.2548], ["Al", 0.2629, 0.5288, 0.1515], ["O", 0.2668, 0.9841, 0.5384], ["O", 0.9762, 0.3884, 0.8257], ["N", 0.0933, 0.1526, 0.5659], ["Ti", 0.4681, 0.3315, 0.4344], ["O", 0.2993, 0.3437, 0.4075], ["O", 0.4989, 0.9938, 0.6202], ["O", 0.4751, 0.6048, 0.8805], ["O", 0.4459, 0.1723, 0.4944], ["Al", 0.9575, 0.5315, 0.7876], ["Al", 0.86, 0.7184, 0.3916], ["O", 0.9076, 0.2039, 0.3609], ["O", 0.4939, 0.8163, 0.03], ["N", 0.814, 0.4459, 0.432], ["O", 0.1977, 0.3991, 0.1997], ["O", 0.6226, 0.161, 0.6314], ["Al", 0.038, 0.2199, 0.4322], ["Ti", 0.4641, 0.4817, 0.0002], ["O", 0.7122, 0.9683, 0.4972], ["Al", 0.5814, 0.0688, 0.5043], ["Al", 0.2549, 0.2772, 0.2703], ["O", 0.2146, 0.8015, 0.6818], ["Al", 0.5827, 0.3077, 0.6527], ["O", 0.1706, 0.7086, 0.8966], ["Al", 0.1957, 0.4072, 0.5036], ["Al", 0.8227, 0.0796, 0.8635], ["O", 0.8271, 0.9505, 0.9362], ["O", 0.8415, 0.7502, 0.542], ["Al", 0.4462, 0.9205, 0.9258], ["O", 0.6245, 0.361, 0.5129], ["Ti", 0.0844, 0.9941, 0.5209], ["O", 0.0368, 0.3059, 0.0467], ["O", 0.7023, 0.7289, 0.9249], ["O", 0.6466, 0.8288, 0.2124], ["Ti", 0.7962, 0.6015, 0.9849], ["O", 0.3418, 0.1755, 0.19], ["Ti", 0.3294, 0.4053, 0.7456], ["O", 0.0596, 0.3768, 0.4531], ["Al", 0.325, 0.6587, 0.8879], ["O", 0.6733, 0.3782, 0.7485], ["Al", 0.2766, 0.8333, 0.5413], ["Al", 0.0652, 0.6733, 0.0011], ["O", 0.8505, 0.8532, 0.331], ["O", 0.4441, 0.3686, 0.6477], ["O", 0.2667, 0.6198, 0.285], ["N", 0.6509, 0.4791, 0.2607], ["Al", 0.7223, 0.8718, 0.8596], ["Al", 0.7946, 0.405, 0.2673], ["O", 0.7998, 0.6256, 0.1384], ["O", 0.5719, 0.0357, 0.3504], ["O", 0.9745, 0.076, 0.1411], ["O", 0.7449, 0.0134, 0.7411], ["O", 0.1724, 0.2264, 0.8439], ["O", 0.7198, 0.66, 0.3666], ["Al", 0.5915, 0.2027, 0.9755], ["Ti", 0.1429, 0.6684, 0.3933], ["O", 0.0564, 0.5959, 0.7042], ["N", 0.9973, 0.6296, 0.3774], ["O", 0.1046, 0.9532, 0.8858], ["Ti", 0.0481, 0.9512, 0.0352], ["Ti", 0.7181, 0.9329, 0.3152], ["O", 0.4213, 0.97, 0.1937], ["Al", 0.7631, 0.6677, 0.6384], ["Al", 0.4996, 0.8378, 0.1862], ["Al", 0.1989, 0.8452, 0.8341], ["N", 0.1763, 0.9833, 0.127], ["O", 0.8382, 0.5477, 0.698], ["O", 0.9278, 0.1798, 0.8505], ["O", 0.208, 0.3566, 0.6462], ["O", 0.3676, 0.7324, 0.4782], ["O", 0.786, 0.4541, 0.9327], ["O", 0.5093, 0.162, 0.8442], ["Al", 0.0377, 0.2699, 0.9023], ["Al", 0.3746, 0.0774, 0.5845], ["O", 0.6642, 0.5772, 0.5752], ["Al", 0.5646, 0.6935, 0.9617], ["Ti", 0.6575, 0.6381, 0.2191], ["O", 0.5615, 0.1172, 0.0891], ["O", 0.1426, 0.81, 0.4693], ["O", 0.4817, 0.5108, 0.4133], ["Ti", 0.8102, 0.9094, 0.6079], ["O", 0.0511, 0.0082, 0.3738], ["N", 0.2978, 0.5636, 0.7526], ["O", 0.11, 0.5601, 0.0926], ["O", 0.7246, 0.2002, 0.9005], ["O", 0.4152, 0.4605, 0.1557], ["O", 0.7566, 0.0458, 0.2246], ["O", 0.7725, 0.2833, 0.1743], ["O", 0.3216, 0.5787, 0.0185], ["Al", 0.0935, 0.0629, 0.2402], ["Al", 0.3129, 0.0433, 0.1121], ["Al", 0.3521, 0.1813, 0.8634], ["Al", 0.1728, 0.2115, 0.689], ["O", 0.3691, 0.3472, 0.89], ["O", 0.9536, 0.9531, 0.6024], ["O", 0.5606, 0.3492, 0.0343], ["O", 0.3175, 0.1517, 0.7097], ["N", 0.5147, 0.2716, 0.2971], ["O", 0.9435, 0.6208, 0.9216], ["O", 0.1977, 0.5624, 0.5103], ["Al", 0.6423, 0.5204, 0.4287], ["Al", 0.501, 0.1144, 0.23], ["O", 0.7487, 0.7986, 0.7224], ["O", 0.3455, 0.8207, 0.8682], ["Al", 0.058, 0.4222, 0.1383], ["Ti", 0.8097, 0.3242, 0.8194], ["Al", 0.9606, 0.4765, 0.3908], ["Ti", 0.7706, 0.4228, 0.589], ["Ti", 0.1903, 0.6357, 0.6647], ["Ti", 0.8541, 0.1584, 0.2201], ["O", 0.5909, 0.5833, 0.0594], ["O", 0.0212, 0.8051, 0.0692]]}, "run_times": ["r²SCAN and HSE06 on the channel's crystal in our DFT code (4 atoms): 11 s on 16 vCPUs (Intel Xeon).", "melt, quench and vibrations of the glass with PET-MAD, 6 runs (121 atoms): 2,040 to 2,513 s each on 4 vCPUs (AMD EPYC).", "r²SCAN relaxation of the glass in our DFT code, 6 runs (121 atoms): 172 to 491 s each on 16 vCPUs (AMD EPYC, Intel Xeon).", "levels of the glass in our DFT code, once with HSE06 and twice with dielectric-dependent PBE0, 6 runs (121 atoms): 249 to 931 s each on 16 vCPUs (AMD EPYC, Intel Xeon).", "melt and quench of the insulator on the channel with PET-MAD, 10 runs (305 atoms): 1,387 to 2,086 s each on 16 vCPUs (AMD EPYC, Intel Xeon).", "r²SCAN relaxation of the stack in our DFT code, 10 runs (395 atoms): 350 to 659 s each on 16 vCPUs (AMD EPYC, Intel Xeon)."]}